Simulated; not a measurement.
{"formula": "Cu2ScGaO4", "space_group": "P-3m1", "property": "quasiparticle band gap", "method": {"name": "G₀W₀ from r²SCAN with the DFT code's correction for the incomplete basis, without phonons or spin–orbit coupling, but for the values that name the coupling", "program": "The DFT code, with the basis correction from", "known_error": "In our tests on 40 compounds of Cu, G₀W₀ from r²SCAN with the basis correction and the self-energy's diagonal alone missed 26 measured band gaps by 0.3 eV on average (by 14% in the median) and by 0.8 at worst, and was too wide in 6 and too narrow in 20. It lay from 0.19 eV below to 0.78 eV above the 14 measured optical gaps, which excitons can lower, and differed from them by 7% in the median. Spin–orbit coupling was included in those tests."}, "notes": ["For the gap with spin–orbit coupling, each band edge is moved as the coupling moves it in r²SCAN.", "Excitons absorb light below this gap: by some tens of meV in a covalent semiconductor, by up to several tenths of an eV in an oxide, and by 1 to 4 eV where molecular ions or separate groups, such as NO₂⁻ or VO₄³⁻, hold them.", "The remaining notes are on the crystal's structure and ground state.", "r²SCAN binds monovalent Cu in oxides too weakly against divalent Cu and the metal, by about 0.1 eV for each Cu atom in our test against measurement. So it makes Cu₂O unstable against CuO and Cu, though the real one is stable."], "values": {"band_gap_eV": 2.55, "gap_type": "indirect", "valence_top_at": "H", "conduction_bottom_at": "Γ", "least_direct_gap_eV": 3.5, "least_direct_gap_at": "Γ", "numerical_error_eV": 0.26, "quasiparticle_weight_at_valence_top": 0.69, "quasiparticle_weight_at_conduction_bottom": 0.77, "gap_between_the_same_states_in_r²SCAN_eV": 1.4, "gap_between_the_same_states_with_bare_exchange_eV": 10.7, "band_gap_with_spin_orbit_eV": 2.54, "least_direct_gap_with_spin_orbit_eV": 3.45}, "structure": {"cell": {"a": 3.092, "c": 11.411}, "sites": [["Cu", "2d", "1/3", "2/3", 0.2538], ["Sc", "1a", 0, 0, 0], ["Ga", "1b", 0, 0, 0.5], ["O", "2d", "1/3", "2/3", 0.0937], ["O", "2d", "1/3", "2/3", 0.4154]], "relaxed_in": "r²SCAN", "starting_structure": "a calculated one from the Open Quantum Materials Database"}, "ground_state": {"method": "r²SCAN", "program": "dft", "energy_above_hull_meV_per_atom": 38, "band_gap_eV": 1.39, "magnetic_order": "none"}, "notes_on_the_results": {"notes": ["On 144 k-points, with the screening and the empty bands cut off at 100 eV, G₀W₀'s gap is an unconverged 2.30 eV between the final edge states. Extrapolating the mesh, from 72 and 144 points, changes that by 0.00 eV. The DFT code's own correction for the incomplete basis, taken from two further runs on that finer mesh, one without it and one with it and with the program's own choice of bands and screening cutoff, changes it by +0.25 eV. An edge lies between the mesh's points, where the correction is interpolated. The numerical error is about ±0.26 eV, mostly from the basis. The basis's share of that error isn't measured for this crystal, but is taken as 40% of the correction, and at least 0.25 eV.", "The compact d levels of Cu converge very slowly with the basis in GW, so where they form a band edge, the gap rests on the DFT code's correction for that basis, and may be off by a few tenths of an eV.", "Spin–orbit coupling changes r²SCAN's gap by under 0.02 eV.", "As is usual, this G₀W₀ takes only the self-energy's diagonal, and linearises the quasiparticle equation. The weights Z are from the runs without the basis correction.", "The DFT code gives the quasiparticle levels and their correction for the basis, and our own scripts extrapolate them in k-points and interpolate them onto a denser mesh of k-points."]}, "run_times": {"this_property": ["G₀W₀@r²SCAN quasiparticle energies with their ground state (8 atoms, 72 k-points, 258 bands, 100 eV screening cutoff): 37 s on 4 vCPUs (Intel Xeon).", "G₀W₀@r²SCAN quasiparticle energies with their ground state (8 atoms, 144 k-points, 258 bands, 100 eV screening cutoff): 18 s on 16 vCPUs (Intel Xeon).", "r²SCAN single point with band energies, 2 runs (8 atoms, 144 k-points): 5 s (bands at 2 k-points) and 7 s (bands at 25 k-points) on 4 vCPUs (Intel Xeon).", "G₀W₀@r²SCAN quasiparticle energies without the basis correction, with their ground state (8 atoms, 144 k-points, 258 bands, 100 eV screening cutoff): 51 s on 4 vCPUs (Intel Xeon).", "G₀W₀@r²SCAN quasiparticle energies with the basis correction, with their ground state (8 atoms, 144 k-points, 186 bands, 100 eV screening cutoff): 56 s on 4 vCPUs (Intel Xeon).", "r²SCAN+SOC single point with band energies (8 atoms, 144 k-points, with a search for the band edges over many further k-points): 15 s on 16 vCPUs (Intel Xeon).", "Together these used 19 vCPU-minutes."]}}